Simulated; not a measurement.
{"formula": "CoSn2O5", "space_group": "Cmcm", "property": "refractive index and optical absorption", "method": {"name": "r²SCAN+U by independent particles, moved to HSE06's gap, without excitons, local fields, phonons or spin–orbit coupling", "program": "dft", "known_error": "We have no test on magnets, and in our tests on 54 other crystals with direct gaps over 1.2 eV, it missed the refractive index measured below the gap by 3% on average."}, "notes": ["In a magnet one shift for all transitions is crude, and those within an ion's own shell, which colour many such crystals, are missing.", "The onsets share the error of HSE06's gap. In our tests on 44 magnetic insulators of 3d metals, HSE06 missed the measured gap, mostly an edge of absorption, by 0.7 eV on average, and was usually too wide.", "The remaining notes are on the crystal's structure and ground state.", "In our tests on oxides, the gap in r²SCAN with a U missed measured ones by 0.5 eV on average, and was about as often too wide as too narrow.", "r²SCAN+U can choose the wrong magnetic order, or give one to a crystal that really has none."], "values": {"refractive_index_at_long_wavelengths": 1.92, "electronic_permittivity": 3.69, "refractive_index_at_589_nm": 1.97, "refractive_index_at_589_nm_by_polarisation": {"along a": 1.93, "along b": 1.99, "along c": 1.99}, "birefringence_at_long_wavelengths": 0.061, "birefringence_at_589_nm": 0.069, "abbe_number": null, "onset_of_direct_absorption_at_1_per_μm_eV": 3.45, "onset_above_band_gap_eV": 1.17, "onset_of_direct_absorption_at_10_per_μm_eV": 4.54, "direct_absorption_at_589_nm_per_μm": 0, "efficiency_of_an_ideal_solar_cell_0.5_μm_thick_by_direct_absorption_percent": 3.7}, "structure": {"cell": {"a": 3.937, "b": 10.351, "c": 10.255}, "sites": [["Co", "4c", 0, 0.1862, 0.25], ["Sn", "8f", 0, 0.1363, 0.5668], ["O", "4c", 0, 0.777, 0.25], ["O", "8f", 0, 0.0515, 0.1137], ["O", "8f", 0, 0.3059, 0.0628]], "relaxed_in": "r²SCAN+U (U = 2.3 eV on Co)", "starting_structure": "a calculated one from the Open Quantum Materials Database"}, "ground_state": {"method": "r²SCAN+U", "program": "dft", "energy_above_hull_meV_per_atom": 49, "magnetic_order": "antiferromagnetic"}, "notes_on_the_results": {"notes": ["Every transition is moved up by 0.78 eV, which makes the least direct gap 2.42 eV, as in HSE06. The band gap in HSE06 is 2.28 eV, and without phonons nothing is absorbed between the two.", "The transition across r²SCAN+U's least direct gap is forbidden or nearly so: its Kane energy 2|p|²/m is under 0.01 eV. The first transition at that point whose mean Kane energy is 1 eV or more lies 1.47 eV higher.", "Direct absorption that is under 1 per μm, but can still matter in a thick piece, begins at the least direct gap of 2.42 eV.", "Some polarisation reaches 1 per μm at 3.24 eV, and at 3.54 eV all of them do, a spread of 0.29 eV. By axis, it is first reached at 3.54 eV along a, 3.24 eV along b and 3.34 eV along c.", "Up to 9 eV, the mean ε₂, smoothed, has a peak of 3.0 at 7.0 eV.", "The mean index rises by 0.0461 from 656 to 486 nm, for an Abbe number of 21.0, which doesn't count, since the crystal absorbs at or near those wavelengths.", "Sunlight (AM1.5G) offers 9.2 mA/cm² above the band gap of 2.28 eV, of which a film 500 nm thick on a mirror, with no reflection at its front, absorbs 2.1 by direct transitions. With only the radiative loss of a perfect absorber with that gap, a film's efficiency would be 3.7%."]}, "run_times": {"this_property": ["HSE06 single point with band energies (32 atoms, 24 k-points, bands at 6 k-points, spin-polarised): 1.7 min on 16 vCPUs (AMD EPYC).", "r²SCAN+U single point with independent-particle optics, 2 runs (32 atoms, 96 k-points, spin-polarised): 2.2 min (1 k-point for the optics, 65 empty bands) and 34 min (112 empty bands) on 16 vCPUs (AMD EPYC).", "Together these used 10 vCPU-hours."]}}